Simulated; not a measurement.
{"series": "A molecule breaks one of a surface atom's bonds (the etchant: HF; the surface: β-Si₃N₄(0001) with 6.0 OH and 6.0 NH per nm²; the site: 1; the bond: to OH; the atom's end groups: (OH); the atom's bonds to the solid: 3)", "what_changes": "the proton's relay", "about": "These values are gathered from the members' own records, and the series may have further members that aren't given here. A pair of members is compared in the methods that have both. The methods disagree on it if two put it in opposite orders, each by more than any stated margin, and it's otherwise too close to tell if one is within that margin. Signs are counted likewise. A percentage is null where the mean size is within the margin. Agreement between methods doesn't show that they're right.", "quantities": [{"quantity": "the reaction energy, in eV", "methods_and_checks": [{"for": ["HF", "H₂O", "none"], "about": "Plane-wave PAW DFT on slabs in VASP 6.6.1, with no zero-point terms. A learned potential proposed the structures, r²SCAN+rVV10 converged them, and any other method is a single point on those. Where 17 saddles from the same search were set against experiments, mostly for small molecules on silicon and metals, r²SCAN+rVV10's energy from the gas was off by 0.38 eV on average (70% of their mean size), and too low in 16. Against seven measured activation energies of eliminations from silanes, halodisilanes and germanes in the gas, r²SCAN+rVV10 with zero-point terms was off by 0.18 eV on average (8%), and missed our mark on the changes between like reactions (0.28 eV off, or about 100% of their mean size). On those molecules ωB97M-V (7%) and CCSD(T) (5%) met our marks. The highest step of one atom's removal didn't predict the measured activation energies of eight whole etches of Si and SiO₂, and missed our mark. Three of those, all by halogens or their atoms, had a stage for which no path to a stable product was found, and the other five were off by 0.8 eV on average (about 80%). These checks, and any counts of repeated searches, are from calculations in our DFT code, another code. The quickest 26 of 28 steps that were searched afresh in both codes had the same sort of outcome, though in one a search found only a part of the path. Their r²SCAN+rVV10 barriers and other energies differed by a mean 0.018 eV (under 2%), and by at most 0.05 eV but for two reaction energies (0.13 and 0.28 eV), whose searches probably found different products. The other 2 weren't compared. RPBE has no dispersion term, so can put a state that dispersion binds, as it does a large adsorbed molecule, far too high. The methods' agreement is therefore also counted without it. A relay comes back unchanged, so it can't change this energy. Any differences here only show which forms of the surface and the product each case's search found."}, {"for": ["NH₃", "a group of the surface"], "about": "Plane-wave PAW DFT on slabs in VASP 6.6.1, with no zero-point terms. A learned potential proposed the structures, r²SCAN+rVV10 converged them, and any other method is a single point on those. Where 17 saddles from the same search were set against experiments, mostly for small molecules on silicon and metals, r²SCAN+rVV10's energy from the gas was off by 0.38 eV on average (70% of their mean size), and too low in 16. Against seven measured activation energies of eliminations from silanes, halodisilanes and germanes in the gas, r²SCAN+rVV10 with zero-point terms was off by 0.18 eV on average (8%), and missed our mark on the changes between like reactions (0.28 eV off, or about 100% of their mean size). On those molecules ωB97M-V (7%) and CCSD(T) (5%) met our marks. The highest step of one atom's removal didn't predict the measured activation energies of eight whole etches of Si and SiO₂, and missed our mark. Three of those, all by halogens or their atoms, had a stage for which no path to a stable product was found, and the other five were off by 0.8 eV on average (about 80%). These checks, and any counts of repeated searches, are from calculations in our DFT code, another code. The quickest 26 of 28 steps that were searched afresh in both codes had the same sort of outcome, though in one a search found only a part of the path. Their r²SCAN+rVV10 barriers and other energies differed by a mean 0.018 eV (under 2%), and by at most 0.05 eV but for two reaction energies (0.13 and 0.28 eV), whose searches probably found different products. The other 2 weren't compared. RPBE has no dispersion term, so can put a state that dispersion binds, as it does a large adsorbed molecule, far too high. The methods' agreement is therefore also counted without it. A value “on a cluster” is a hybrid's on the slab, corrected to the named method on a cluster that is cut from it, and so isn't independent of that hybrid's. A relay comes back unchanged, so it can't change this energy. Any differences here only show which forms of the surface and the product each case's search found."}], "members": [{"member": "HF", "note": "Its own record lists a doubt.", "r²SCAN+rVV10": -0.33, "HSE06-D3(BJ)": -0.27, "rev-vdW-DF2": -0.28, "RPBE": -0.42}, {"member": "H₂O", "note": "Its own record lists a doubt.", "r²SCAN+rVV10": -0.32, "HSE06-D3(BJ)": -0.26, "rev-vdW-DF2": -0.28, "RPBE": -0.41}, {"member": "NH₃", "note": "Its own record lists a doubt. In its adsorbed complex a proton is shared or has passed to a base.", "r²SCAN+rVV10": -0.33, "CCSD(T) on a cluster": -0.28, "HSE06-D3(BJ)": -0.26, "rev-vdW-DF2": -0.28, "RPBE": -0.42, "ωB97M-V on a cluster": -0.28}, {"member": "a group of the surface", "note": "Its own record lists a doubt.", "r²SCAN+rVV10": -0.32, "CCSD(T) on a cluster": -0.29, "HSE06-D3(BJ)": -0.26, "rev-vdW-DF2": -0.27, "RPBE": -0.41, "ωB97M-V on a cluster": -0.3}, {"member": "none", "note": "Its own record lists a doubt.", "r²SCAN+rVV10": -0.32, "HSE06-D3(BJ)": -0.26, "rev-vdW-DF2": -0.28, "RPBE": -0.41}], "agreement": {"margin": 0.03, "all methods but RPBE and CCSD(T) on a cluster and ωB97M-V on a cluster": {"on_each_member's_sign": {"agree": 5, "disagree": 0}, "on_each_pair's_order": {"agree": 0, "disagree": 0, "too_close_to_tell": 10}}, "all methods": {"on_each_member's_sign": {"agree": 5, "disagree": 0}, "on_each_pair's_order": {"agree": 0, "disagree": 0, "too_close_to_tell": 10}}, "HSE06-D3(BJ) against r²SCAN+rVV10": {"on_each_member's_sign": {"agree": 5, "disagree": 0}, "on_each_pair's_order": {"agree": 0, "disagree": 0, "too_close_to_tell": 10}, "mean_difference": 0.062, "mean_absolute_difference_as_percent_of_the_mean_size": 19.1, "mean_absolute_difference_in_changes_between_members_as_percent_of_their_mean_size": null}, "rev-vdW-DF2 against r²SCAN+rVV10": {"on_each_member's_sign": {"agree": 5, "disagree": 0}, "on_each_pair's_order": {"agree": 0, "disagree": 0, "too_close_to_tell": 10}, "mean_difference": 0.046, "mean_absolute_difference_as_percent_of_the_mean_size": 14.2, "mean_absolute_difference_in_changes_between_members_as_percent_of_their_mean_size": null}, "RPBE against r²SCAN+rVV10": {"on_each_member's_sign": {"agree": 5, "disagree": 0}, "on_each_pair's_order": {"agree": 0, "disagree": 0, "too_close_to_tell": 10}, "mean_difference": -0.09, "mean_absolute_difference_as_percent_of_the_mean_size": 27.8, "mean_absolute_difference_in_changes_between_members_as_percent_of_their_mean_size": null}, "CCSD(T) on a cluster against r²SCAN+rVV10": {"on_each_member's_sign": {"agree": 2, "disagree": 0}, "on_each_pair's_order": {"agree": 0, "disagree": 0, "too_close_to_tell": 1}, "mean_difference": 0.04, "mean_absolute_difference_as_percent_of_the_mean_size": 12.3, "mean_absolute_difference_in_changes_between_members_as_percent_of_their_mean_size": null}, "ωB97M-V on a cluster against r²SCAN+rVV10": {"on_each_member's_sign": {"agree": 2, "disagree": 0}, "on_each_pair's_order": {"agree": 0, "disagree": 0, "too_close_to_tell": 1}, "mean_difference": 0.035, "mean_absolute_difference_as_percent_of_the_mean_size": 10.8, "mean_absolute_difference_in_changes_between_members_as_percent_of_their_mean_size": null}}}, {"quantity": "the adsorption energy, in eV", "methods_and_checks": [{"for": ["H₂O", "none"], "about": "Plane-wave PAW DFT on slabs in VASP 6.6.1, with no zero-point terms. A learned potential proposed the structures, r²SCAN+rVV10 converged them, and any other method is a single point on those. Where 17 saddles from the same search were set against experiments, mostly for small molecules on silicon and metals, r²SCAN+rVV10's energy from the gas was off by 0.38 eV on average (70% of their mean size), and too low in 16. Against seven measured activation energies of eliminations from silanes, halodisilanes and germanes in the gas, r²SCAN+rVV10 with zero-point terms was off by 0.18 eV on average (8%), and missed our mark on the changes between like reactions (0.28 eV off, or about 100% of their mean size). On those molecules ωB97M-V (7%) and CCSD(T) (5%) met our marks. The highest step of one atom's removal didn't predict the measured activation energies of eight whole etches of Si and SiO₂, and missed our mark. Three of those, all by halogens or their atoms, had a stage for which no path to a stable product was found, and the other five were off by 0.8 eV on average (about 80%). These checks, and any counts of repeated searches, are from calculations in our DFT code, another code. The quickest 26 of 28 steps that were searched afresh in both codes had the same sort of outcome, though in one a search found only a part of the path. Their r²SCAN+rVV10 barriers and other energies differed by a mean 0.018 eV (under 2%), and by at most 0.05 eV but for two reaction energies (0.13 and 0.28 eV), whose searches probably found different products. The other 2 weren't compared. RPBE has no dispersion term, so can put a state that dispersion binds, as it does a large adsorbed molecule, far too high. The methods' agreement is therefore also counted without it."}, {"for": ["NH₃", "a group of the surface"], "about": "Plane-wave PAW DFT on slabs in VASP 6.6.1, with no zero-point terms. A learned potential proposed the structures, r²SCAN+rVV10 converged them, and any other method is a single point on those. Where 17 saddles from the same search were set against experiments, mostly for small molecules on silicon and metals, r²SCAN+rVV10's energy from the gas was off by 0.38 eV on average (70% of their mean size), and too low in 16. Against seven measured activation energies of eliminations from silanes, halodisilanes and germanes in the gas, r²SCAN+rVV10 with zero-point terms was off by 0.18 eV on average (8%), and missed our mark on the changes between like reactions (0.28 eV off, or about 100% of their mean size). On those molecules ωB97M-V (7%) and CCSD(T) (5%) met our marks. The highest step of one atom's removal didn't predict the measured activation energies of eight whole etches of Si and SiO₂, and missed our mark. Three of those, all by halogens or their atoms, had a stage for which no path to a stable product was found, and the other five were off by 0.8 eV on average (about 80%). These checks, and any counts of repeated searches, are from calculations in our DFT code, another code. The quickest 26 of 28 steps that were searched afresh in both codes had the same sort of outcome, though in one a search found only a part of the path. Their r²SCAN+rVV10 barriers and other energies differed by a mean 0.018 eV (under 2%), and by at most 0.05 eV but for two reaction energies (0.13 and 0.28 eV), whose searches probably found different products. The other 2 weren't compared. RPBE has no dispersion term, so can put a state that dispersion binds, as it does a large adsorbed molecule, far too high. The methods' agreement is therefore also counted without it. A value “on a cluster” is a hybrid's on the slab, corrected to the named method on a cluster that is cut from it, and so isn't independent of that hybrid's."}], "members": [{"member": "H₂O", "note": "Its own record lists a doubt.", "r²SCAN+rVV10": -1.31, "HSE06-D3(BJ)": -1.17, "rev-vdW-DF2": -1.18, "RPBE": -0.58}, {"member": "NH₃", "note": "Its own record lists a doubt. Its path starts with one bond already parted, for which no saddle was located. In its adsorbed complex a proton is shared or has passed to a base.", "r²SCAN+rVV10": -1.58, "CCSD(T) on a cluster": -1.24, "HSE06-D3(BJ)": -1.42, "rev-vdW-DF2": -1.5, "RPBE": -0.82, "ωB97M-V on a cluster": -1.35}, {"member": "a group of the surface", "note": "Its own record lists a doubt. Its path starts with one bond already parted, for which no saddle was located.", "r²SCAN+rVV10": -0.59, "CCSD(T) on a cluster": -0.51, "HSE06-D3(BJ)": -0.52, "rev-vdW-DF2": -0.54, "RPBE": -0.27, "ωB97M-V on a cluster": -0.52}, {"member": "none", "note": "Its own record lists a doubt.", "r²SCAN+rVV10": -0.59, "HSE06-D3(BJ)": -0.52, "rev-vdW-DF2": -0.54, "RPBE": -0.26}], "agreement": {"margin": 0.03, "all methods but RPBE and CCSD(T) on a cluster and ωB97M-V on a cluster": {"on_each_member's_sign": {"agree": 4, "disagree": 0}, "on_each_pair's_order": {"agree": 5, "disagree": 0, "too_close_to_tell": 1}}, "all methods": {"on_each_member's_sign": {"agree": 4, "disagree": 0}, "on_each_pair's_order": {"agree": 5, "disagree": 0, "too_close_to_tell": 1}}, "HSE06-D3(BJ) against r²SCAN+rVV10": {"on_each_member's_sign": {"agree": 4, "disagree": 0}, "on_each_pair's_order": {"agree": 5, "disagree": 0, "too_close_to_tell": 1}, "mean_difference": 0.11, "mean_absolute_difference_as_percent_of_the_mean_size": 10.8, "mean_absolute_difference_in_changes_between_members_as_percent_of_their_mean_size": 9.2}, "rev-vdW-DF2 against r²SCAN+rVV10": {"on_each_member's_sign": {"agree": 4, "disagree": 0}, "on_each_pair's_order": {"agree": 5, "disagree": 0, "too_close_to_tell": 1}, "mean_difference": 0.0775, "mean_absolute_difference_as_percent_of_the_mean_size": 7.6, "mean_absolute_difference_in_changes_between_members_as_percent_of_their_mean_size": 7.3}, "RPBE against r²SCAN+rVV10": {"on_each_member's_sign": {"agree": 4, "disagree": 0}, "on_each_pair's_order": {"agree": 5, "disagree": 0, "too_close_to_tell": 1}, "mean_difference": 0.535, "mean_absolute_difference_as_percent_of_the_mean_size": 52.6, "mean_absolute_difference_in_changes_between_members_as_percent_of_their_mean_size": 46.6}, "CCSD(T) on a cluster against r²SCAN+rVV10": {"on_each_member's_sign": {"agree": 2, "disagree": 0}, "on_each_pair's_order": {"agree": 1, "disagree": 0}, "mean_difference": 0.21, "mean_absolute_difference_as_percent_of_the_mean_size": 19.4, "mean_absolute_difference_in_changes_between_members_as_percent_of_their_mean_size": 26.3}, "ωB97M-V on a cluster against r²SCAN+rVV10": {"on_each_member's_sign": {"agree": 2, "disagree": 0}, "on_each_pair's_order": {"agree": 1, "disagree": 0}, "mean_difference": 0.15, "mean_absolute_difference_as_percent_of_the_mean_size": 13.8, "mean_absolute_difference_in_changes_between_members_as_percent_of_their_mean_size": 16.2}}}]}